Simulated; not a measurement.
{"fragment": "CH4", "formula": "CH4", "face": "tetragonal WSi₂(112)", "about": "Part of a network of reactions for the thermal atomic layer deposition of WSi2 on itself. The slab was cut from the crystal at rev-vdW-DF2's lattice (a = 3.226, c = 7.858 Å), and is 8.4 Å thick, with its lowest 57% of atoms held and Si outermost. In rev-vdW-DF2 it had the lowest surface energy of 19 endings of 9 low-index faces that aren't polar, each in its smallest cell, at chemical potentials midway between those of the film's equilibria with its two neighbouring solids. In rev-vdW-DF2's tests of this slab with Cl, CO and an adatom, a finer k-mesh than the energies' moved an energy of adsorption by up to 0.005 eV (0.3%), a wider cell (where the site was the same) by 0.04 eV (2.4%), and more held layers by 0.09 eV (5.5%), where the percentages are of those energies' mean size. Its outer atoms shift off their symmetric places, in patterns that lie within 0.02 eV a cell of one another. The film is taken to be this form of the crystal, though it may grow in another, or be amorphous.", "method": "Plane-wave PAW DFT. rev-vdW-DF2 made the structures and vibrations, from starts that learned potentials proposed, and r²SCAN+rVV10, optB88-vdW and RPBE are single points on those structures. optB88-vdW is close kin to rev-vdW-DF2, so their agreement shows little, and RPBE has no dispersion, so it binds large fragments too weakly. A star marks what is adsorbed. Each fragment is alone in its cell on a clean face, where a film that grows is crowded and rough. Energies are electronic, with no zero-point energy unless they say so. The slab is W24Si60, with its lowest 48 atoms held, in a cell of 1.24 nm² by 25 Å, with a dipole correction. Its k-mesh is 2×2 shifted for structures and 3×3 for energies, which are extrapolated from a Gaussian smearing of 0.2 eV. Each energy had a search for lower electronic states. rev-vdW-DF2's also tested for a magnet, and the other methods have spin only where it found one. Free molecules and solids were relaxed in rev-vdW-DF2 too, in cells and meshes of their own, and each method has one cutoff for them and the slab. Atoms count as bonded within 1.22 times the sum of their covalent radii plus 0.1 Å, and hollows of different stacking aren't told apart. Wavenumbers are with the slab held still, so by the reduced mass the stretch of a bond to one of its atoms is too low, by up to about half where that atom is much the lighter.", "search": "The learned potential PET-MAD relaxed 32 starts, which were made by docking it at random sites. It then tried 16 changes to the lowest. Another learned potential relaxed 96 more starts. DFT relaxed 5 of the proposed structures.", "known_errors": ["Against 9 binding energies of H, O and small molecules on Ru, Rh and Ir, derived from measurements, the mean absolute error was 0.33 eV (29% of the mean size) in rev-vdW-DF2, 0.49 (43%) in r²SCAN+rVV10, 0.33 (29%) in optB88-vdW and 0.29 (25%) in RPBE. In rev-vdW-DF2, all of them were too strong. RPBE's error is mostly that of NH₃ and two alkanes, which it binds too weakly or not at all. In rev-vdW-DF2, 7 differences between them of over 0.2 eV (0.61 on average) were 25% off, and 100% had the right sign. So rev-vdW-DF2 missed our pass mark (0.2 eV and 25%, with differences under 50% off and 85% right in sign). Trends between faces are barely tested. No measured case had a halogen, a precursor or a large ligand, or was on Mo or a compound.", "A random 75 early fragments were searched again, about three times as hard and from another seed. In rev-vdW-DF2 that found a state over 0.1 eV lower (3% of a mean formation energy) in 6 of them, by at most 0.8 eV. The larger ones among them had had about 50 to 65 starts on PET-MAD, where later ones have 112."], "adsorption_energy_eV": {"reaction": "CH4(g) → CH4*", "rev-vdW-DF2": -0.14, "r²SCAN+rVV10": -0.15, "optB88-vdW": -0.18, "RPBE": 0.07, "range": "0.25 eV, 185% of their mean size (0.04 eV without RPBE)", "signs": "differ, but only by RPBE's"}, "desorption": {"about": "Whole, by detailed balance with an ideal gas, assuming that every collision sticks with no barrier, on 15 sites a nm². It may react sooner. The adsorbate's atoms vibrate harmonically on a rigid slab, with imaginary modes and those under 50 cm⁻¹ raised to that, which understates the entropy of what is loosely bound.", "°C": [200, 300, 400], "rev-vdW-DF2_zero_point_change_on_adsorbing_eV": 0.02, "free_energy_of_adsorption_at_10_Pa_eV": {"rev-vdW-DF2": [0.65, 0.8, 0.94], "r²SCAN+rVV10": [0.65, 0.8, 0.94], "optB88-vdW": [0.61, 0.76, 0.91]}, "log10_rate_constant_per_s": {"rev-vdW-DF2": [11.2, 11.3, 11.3], "r²SCAN+rVV10": [11.2, 11.3, 11.3], "optB88-vdW": [10.8, 10.9, 11.0], "range": [0.4, 0.4, 0.3]}, "unbound_at_this_structure_or_too_weakly_bound_for_a_rate_in": ["RPBE"]}, "in_rev-vdW-DF2": {"bonded": "no bond to the slab", "bonds_to_the_slab_Å": "none, and the nearest contact is 3.35 Å", "own_bonds_Å": {"C1–H2": 1.1, "C1–H3": 1.1, "C1–H4": 1.1, "C1–H5": 1.1}, "bader_charge_e": -0.03, "bader_charges_e": {"C1": -0.01, "H2": -0.01, "H3": 0.0, "H4": -0.0, "H5": -0.01}, "work_function_eV": {"clean": 4.63, "with_it": 4.61}, "largest_move_of_a_slab_atom_Å": 0.01, "wavenumbers_cm-1": "19 26 39 72 81 91 1284 1286 1287 1501 1503 2937 3040 3049 3054", "structure_Å": "C1 0.00 0.00 3.02; H2 1.04 0.36 3.03; H3 -0.24 -0.42 4.01; H4 -0.68 0.83 2.80; H5 -0.11 -0.78 2.25"}, "run_times": ["a search for a fragment's poses with the learned potential PET-MAD (89 atoms): 132 s on 16 vCPUs (AMD EPYC).", "relaxations with a learned potential, and not DFT (89 atoms): 11 s on one shared H100.", "rev-vdW-DF2 relaxation of a slab, 6 runs (84 to 89 atoms): 26 to 249 s each on 16 vCPUs (AMD EPYC).", "rev-vdW-DF2 single point on a slab, with a search for lower electronic states, 3 runs (84 to 89 atoms): 16 to 443 s each on 16 vCPUs (AMD EPYC).", "r²SCAN+rVV10 single point on a slab, with a search for lower electronic states, 2 runs (84 to 89 atoms): 82 to 139 s each on 16 vCPUs (AMD EPYC).", "optB88-vdW single point on a slab, with a search for lower electronic states, 2 runs (84 to 89 atoms): 29 to 48 s each on 16 vCPUs (AMD EPYC).", "RPBE single point on a slab, with a search for lower electronic states, 2 runs (84 to 89 atoms): 19 to 42 s each on 16 vCPUs (AMD EPYC).", "rev-vdW-DF2 force constants of an adsorbate by finite differences in the DFT code (89 atoms): 560 s on 16 vCPUs (AMD EPYC)."]}